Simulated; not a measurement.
{"formula": "Na2HgO2", "space_group": "I4/mmm", "property": "doping limits", "method": {"name": "r²SCAN supercells of the charged native defects, at one k-point, corrected for their size, and set against HSE06's band edges", "program": "VASP 6.6.1, with our DFT code for the band edges and the permittivity, and pydefect 0.10.1 for the correction", "known_error": "Where two crystals' limits differed by 0.75 eV or more, the one with the lower value had reached the higher measured carrier density in 26 of 26 p-type pairs, mostly against three oxides, and 36 of 47 n-type ones, and in wide gaps the limits can be too hopeful by 0.7 eV or more."}, "notes": ["The limits are from vacancies of Na, Hg and O; interstitial Na, Hg and O; the antisites O on Na, O on Hg, Na on O, Hg on O, Hg on Na and Na on Hg. Net charges are in brackets, with any spin. With its electrons paired, each is taken at its usual charges, or, if it has none, at growing charges of both signs, up to one that is too great for it, and beyond 4 only as far as its ions' full charges lead. Unpaired electrons are tried where one of those states has a level for them. A listed state needn't be the defect's stable one anywhere in the gap, and at a high charge may include carriers that the host traps beside it. The supercell has 60 atoms, and its images lie 9.8 Å apart. There, at one mean-value k-point, away from Γ, VASP relaxed 61 defect structures with PBEsol, and then, with r²SCAN, each defect's best at each charge that it held. A relaxation stops, often at its first step in the second functional, once it is predicted to gain under 4 meV more in the first or 8 meV in the second, and that gain is counted. One that runs out of steps may have up to 50 meV left. The size correction (after Kumagai and Oba) uses a static permittivity of 5.8 to 7.3 by axis.", "A limit is the Fermi level at which the first of these native defects costs nothing, and says nothing of whether a dopant dissolves or is shallow.", "The remaining notes are on the crystal's structure and ground state.", "The gap in r²SCAN is typically 20 to 30% too narrow, by our tests."], "caution": "Some of these results are doubtful; see the notes after them.", "structure": {"cell": {"a": 3.388, "c": 13.296}, "sites": [["Na", "4e", 0, 0, 0.3229], ["Hg", "2a", 0, 0, 0], ["O", "4e", 0, 0, 0.1487]], "relaxed_in": "r²SCAN", "starting_structure": "a measured one from the Crystallography Open Database"}, "values": {"host_band_gap_eV": 2.96, "p_type_limit_above_valence_band_eV": -0.08, "n_type_limit_below_conduction_band_eV": -0.45, "growth_for_these_limits": "the best for each doping", "are_only_lower_bounds": true}, "ground_state": {"method": "r²SCAN", "program": "our DFT code", "energy_above_hull_meV_per_atom": 0, "magnetic_order": "none"}, "notes_on_the_results": {"notes": ["Aligned by the mean electrostatic potential, HSE06's valence-band top lies 0.75 eV below r²SCAN's, and its conduction-band bottom 0.11 eV above r²SCAN's, whose gap is 2.09 eV with the supercell's settings. These values leave out spin–orbit coupling, which narrows the ground state's gap by 0.09 eV. The chemical potentials are bounded by the crystal's competing phases, calculated in our DFT code with r²SCAN at 0 K, and by O₂ at 1000 K and 1 bar, with free energies from CODATA and the NIST-JANAF tables. Any lower form of its own formula is ignored.", "p-type limit: −0.08 eV, counted from the valence-band top into the gap, and so inside the band. Only with the Fermi level there would the O vacancy (+, spin 1/2) and interstitial Na (+) cost nothing. In a gap this wide, the error in that edge leaves it open whether p-type doping is hindered. This is in the growth that favours p-type doping most, with chemical potentials, counted from the elements at 0 K, of −1.63 eV for Na, −0.58 eV for Hg and −1.10 eV for O, in equilibrium with O₂ gas at 1000 K and 1 bar.", "In that growth, with the Fermi level at the valence-band top, the formation energies, in the order in which the donors would pin it, are 0.08 eV for the O vacancy (+, spin 1/2), 0.08 eV for interstitial Na (+), 0.09 eV for Hg on Na (+), 0.45 eV for the O vacancy (2+), 0.81 eV for Na on O (2+, spin 1/2), 1.69 eV for Na on O (3+), 1.31 eV for Hg on O (2+), 1.38 eV for interstitial Hg (2+), 1.59 eV for O on Hg (2+), 1.23 eV for O on Hg (+, spin 1/2), 1.30 eV for Na on O (+), 2.23 eV for Hg on O (+, spin 1/2), 2.37 eV for interstitial Hg (+, spin 1/2) and 3.58 eV for O on Na (+). Where a defect costs more at a greater charge, by these energies it never takes that charge with the Fermi level in the gap. Around the O vacancy (+, spin 1/2), its nearest Hg (at first 1.98 Å away) moves about 0.1 Å inwards, and its nearest Na (at first 2.32 Å away) moves about 0.2 Å outwards.", "n-type limit: −0.45 eV, counted from the conduction-band bottom into the gap, and so inside the band. Only with the Fermi level there would interstitial O (2−) cost nothing. This is in the growth that favours n-type doping most, with chemical potentials, counted from the elements at 0 K, of −1.05 eV for Na, 0.00 eV for Hg and −1.97 eV for O, in equilibrium with elemental Hg and solid Na₂O from the Materials Project.", "In that growth, with the Fermi level at the conduction-band bottom, the formation energies, in the order in which the acceptors would pin it, are 0.89 eV for interstitial O (2−), 0.59 eV for Na on Hg (−), 1.12 eV for the Na vacancy (−), 2.33 eV for the Hg vacancy (2−), 3.68 eV for O on Na (3−), 1.54 eV for interstitial O (−, spin 1/2), 3.55 eV for O on Hg (2−), 3.65 eV for O on Na (2−, spin 1/2), 2.10 eV for the Hg vacancy (−, spin 1/2), 3.19 eV for O on Hg (−, spin 1/2) and 4.36 eV for O on Na (−). Where a defect costs more at a greater charge, by these energies it never takes that charge with the Fermi level in the gap. Interstitial O (2−) has 2 Na at 2.21 Å and 4 Hg at 2.41 Å.", "HSE06 often falls short in a gap this wide. DD-RSH-CAM, a hybrid whose exact exchange follows the crystal's screening in r²SCAN, puts the band edges 4.6 eV apart, by our DFT code and without spin–orbit coupling. In oxides that is often 0.5 eV or more too wide. With its edges in place of HSE06's, the same defects would give a p-type limit of 1.32 eV and an n-type limit of −0.20 eV. In our tests on four oxides and nitrides, published n-type limits lay within about 0.2 eV of DD-RSH-CAM's, and three p-type ones between the two hybrids'.", "O on Na (3+), O on Na (2+), O on Hg (4+), O on Hg (3+), Hg on O (4+) and Hg on O (3+) are left out, since each doesn't hold that charge here, and takes electrons from the valence band or from distant atoms. O on Hg (4−), O on Hg (3−), Na on O (−), Hg on O (2−) and Hg on O (−) are left out, since each doesn't hold that charge here, and gives electrons to the conduction band or to distant atoms. Whether a defect holds a charge was tested only in PBEsol or r²SCAN, so a state that is left out might be held with the Fermi level between r²SCAN's band edge and HSE06's. Both limits lie beyond r²SCAN's own band edges, so such a state could pin the Fermi level sooner.", "A self-trapped hole in the perfect crystal, which isn't counted here, costs nothing with the Fermi level perhaps 0.25 eV above the valence-band top, so by this method it pins the Fermi level there first.", "The remaining notes are on the crystal's structure and ground state.", "Learned potentials relaxed some other structures of this formula and put them higher, and DFT didn't calculate them, so one may still be lower."]}, "run_times": {"this_property": ["Our DFT code, r²SCAN single point (5 atoms, 147 k-points): 3 s on 4 vCPUs (AMD EPYC).", "Our DFT code, HSE06 single point with band energies, 2 runs (5 atoms, 147 k-points): 14 s (bands at 1 k-point) and 19 s (bands at 2 k-points) on 16 vCPUs (AMD EPYC).", "Our DFT code, r²SCAN single point with band energies (5 atoms, 243 k-points, bands at 4 k-points): 5 s on 4 vCPUs (AMD EPYC).", "Our DFT code, r²SCAN DFPT Γ-point phonons, permittivity and Born charges with their ground state (5 atoms, 243 k-points, further k-points of its own for the field's response): 24 s on 4 vCPUs (AMD EPYC).", "pydefect, finite-size charge corrections, 86 runs: 2 to 3 s each on 4 vCPUs (AMD EPYC), summing to 3.8 min.", "Our DFT code, r²SCAN DFPT permittivity and Born charges with their ground state (5 atoms, 243 k-points, further k-points of its own for the field's response): 14 s on 4 vCPUs (AMD EPYC).", "Our DFT code, RPA@r²SCAN dielectric matrix at one q-point with its ground state (5 atoms, 9 k-points, 685 empty bands, 150 eV screening cutoff): 7 s on 4 vCPUs (AMD EPYC).", "Our DFT code, DD-RSH-CAM single point (5 atoms, 147 k-points): 18 s on 16 vCPUs (AMD EPYC).", "Our DFT code, DD-RSH-CAM's screened stand-in single point with band energies, 2 runs (5 atoms, 147 k-points): 19 s (bands at 2 k-points) and 23 s (bands at 1 k-point) on 16 vCPUs.", "Its runs, timed or not, include those on the perfect crystal, and any on an element, but not those behind its hull of competing phases."]}}